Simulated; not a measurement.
{"what": "Modifying a surface, as before an etch: O replaced by S, on a rearranged form of bare monoclinic HfO₂(001)", "coverage": "12 exchanges in the cell, which is 11.4 per nm², or 3 for each (1×1) cell of the unreconstructed face", "series": "The coverage changes, through 1, 3, 6, 9 and 12 in the cell.", "method": "Plane-wave PAW DFT in our DFT code, with a smooth cutoff centred on 570 eV, a Γ-centred 2×2 mesh, a dipole correction, and Gaussian smearing of 0.02 eV, extrapolated to zero. Slabs and gases were relaxed in r²SCAN+rVV10. RPBE, rev-vdW-DF2 and HSE06 are single points on the r²SCAN+rVV10 structures and lattice, and of those only rev-vdW-DF2 has dispersion. The cell keeps the untreated lattice, so a modified layer can be strained. Energies have no zero-point, thermal or spin–orbit terms, and none is a barrier. Each slab's energy had a search for lower electronic states, spin-polarised ones included (a lighter one in HSE06). Each gas is the lowest of a few shapes, in each functional's own lowest spin, which needn't be the measured ground state.", "starting_surface": "Hf₃₂O₆₄, over 105.5 Å². The slab was cut from the bulk crystal, with 4 trilayers, of which the lowest is held. Its back is bare and relaxed. All that, and any count in its name, describes the surface as it was first made. A further search with nothing added, on learned potentials and then in DFT, found a rearranged form, which is the start here. Its energy against the first, in eV a cell, is -0.35 in r²SCAN+rVV10, -0.07 in RPBE and -0.15 in rev-vdW-DF2. Back bonds broken: 2 Hf–O. New ones: 2 Hf–O. A real surface needn't have this form.", "search": "Basin hopping with short anneals, on the learned potentials PET-MAD-XS and PET-MAD-S (1.6), which have no spin, tried 13,944 structures, with the added atoms on the surface, in its bonds and beneath it. From the lowest, 400 more were tried on another learned potential. The lowest from a search that began on the surface as it was first made was a start and a candidate too. The lowest structures on like materials were also tried here, first on a learned potential. The surface's own atoms could move, but none was added or lost beyond the exchange, which fixes only the net composition. A structure didn't count if a molecule had come off, if two like added atoms had bonded, if one lay among the held atoms, or if it stood over 6 Å above the starting top. DFT calculated 22 of them and relaxed 5, with PET-MAD-S choosing the optimiser's steps. The lowest in this cell needn't be the real surface's form, nor one that it can reach.", "known_errors": "This surface's values haven't been checked against measurements. On elemental metals, r²SCAN+rVV10 overbound 14 measured adatoms by a mean 12% of their bonds (0.41 eV), and RPBE erred by 5%. Against nine measured enthalpies of reactions among main-group gases, the bare electronic energies were off by a mean 2% (0.16 eV) in r²SCAN+rVV10, 8% in RPBE, 5% in rev-vdW-DF2 and 2% in HSE06. Against four of tungsten's fluorides, which also lack spin–orbit coupling, r²SCAN+rVV10 overbound by a mean 7% (0.9 eV). Removal energies haven't been checked against measurements, and aren't etch rates. They can jump by several eV between coverages, with how well the hole heals. Of about 1,600 whose remaining atoms another calculation also reached, a fifth were over 10% lower with the rest in its lowest known form. RPBE's removal energies can be far below the others'. In one test each on Si, TiN and HfO₂, relaxing the slabs in RPBE at its own volume raised them by 1, 5 and 19% (up to 0.65 eV), which closed under a fifth of that difference. A second search, twice as hard and from another seed, ended over 0.05 eV a cell above or below the first in 3 of 78 plain overlayers, and in 33 of 76 rebuilt layers. Those 33 differed by a median 3% of the mean reaction energy (0.04 eV), and four by over 10%. On the same structures and one k-point, VASP differed from our DFT code by a mean 0.7% in both 173 reaction energies (0.01 eV) and 100 removal energies (0.03 eV). Lower structures can still have been missed. A rebuilt layer's shift of levels depends on the structure that its search ended in, which all the methods share. In 76 such layers a second search moved it by a mean 22% (0.24 eV) in r²SCAN+rVV10, and by up to 2 eV, with a change of sign. It moved 78 plain overlayers' shifts by a mean 4%, and seven of those by 0.05 to 0.5 eV.", "lowest_structure_in_r²SCAN+rVV10": "Back bonds broken in the cell, besides those of the atoms that were exchanged: 6. Added atoms that lie beneath a neighbour: 0. Atoms other than H, N, O, S and halogens that lie over 1.2 Å from the starting places that they best match: 3 Hf (up to 2.1 Å). New bonds among the surface's own atoms: 2 Hf–O.", "reaction_energies_eV (negative is downhill)": [{"reaction": "O(surface) + H₂S(g) → S(surface) + H₂O(g)", "mean_from_the_starting_surface": {"r²SCAN+rVV10": 0.38, "RPBE": 0.5, "rev-vdW-DF2": 0.37, "HSE06": 0.35}, "methods_on_its_sign": "they agree", "mean_from_9_to_12_in_the_cell": {"r²SCAN+rVV10": 0.86, "RPBE": 0.83, "rev-vdW-DF2": 0.75, "HSE06": 0.7}}, {"reaction": "O(surface) + 1/2 S₂(g) → S(surface) + 1/2 O₂(g)", "mean_from_the_starting_surface": {"r²SCAN+rVV10": 2.05, "RPBE": 2.1, "rev-vdW-DF2": 2.03, "HSE06": 2.03}, "methods_on_its_sign": "they agree"}], "the_modified_layer": {"about": "All in r²SCAN+rVV10, as means over each group. For the surface's own atoms, two numbers are the values before and after the modification. Bonds are judged by distance. A back bond joins two of the starting surface's atoms, other than H and terminal groups, and counts as broken once it's 25% longer or another atom has gone into it. ICOHP (more negative for a stronger covalent bond, and not a bond energy) and the bond order ICOBI come from our DFT code's own, still provisional projection, and compare only between bonds of the same elements. Bader's charges are left out where their basins are in doubt. Löwdin's depend on the projection, and show only trends.", "added_atoms": [{"atoms": "8 S, bonded to 3 Hf", "height_over_those_Å": 1.38, "Bader_charge_e": -1.11, "Löwdin_charge_e": -0.38, "S–Hf": {"length_Å": 2.562, "range_Å": [2.47, 2.74], "ICOHP_eV": -3.95, "ICOBI": 0.68}}, {"atoms": "4 S, bonded to 4 Hf", "height_over_those_Å": 0.22, "Bader_charge_e": -1.19, "Löwdin_charge_e": -0.39, "S–Hf": {"length_Å": 2.642, "range_Å": [2.52, 2.72], "ICOHP_eV": -3.03, "ICOBI": 0.49}}], "lowest_and_highest_added_atom_over_the_starting_top_Å": [-1.34, 0.54], "mean_distance_to_the_nearest_like_added_atom_Å": {"S": 3.07}, "the_surface's_atoms": [{"atoms": "4 Hf, bonded to 1 S of the added atoms", "rise_Å": -0.09, "Bader_charge_e": [2.72, 2.66], "change_of_Löwdin_charge_e": -0.07, "back_bonds_an_atom": {"before": 7.0, "kept": 6.0, "lost_in_the_exchange": 1.0}, "kept_back_bonds": {"to": "O", "length_Å": [2.163, 2.142], "ICOHP_eV": [-4.46, -4.57], "ICOBI": [0.531, 0.55]}}, {"atoms": "4 Hf, bonded to 4 S of the added atoms", "rise_Å": 0.23, "Bader_charge_e": [2.65, 2.39], "change_of_Löwdin_charge_e": -0.44, "back_bonds_an_atom": {"before": 5.5, "kept": 2.0, "broken": 0.5, "lost_in_the_exchange": 3.0}, "kept_back_bonds": {"to": "O", "length_Å": [2.162, 2.122], "ICOHP_eV": [-4.03, -4.39], "ICOBI": [0.483, 0.536]}}, {"atoms": "4 Hf, bonded to 5 S of the added atoms", "rise_Å": 0.27, "Bader_charge_e": [2.65, 2.39], "change_of_Löwdin_charge_e": -0.43, "back_bonds_an_atom": {"before": 5.5, "kept": 1.5, "broken": 1.0, "lost_in_the_exchange": 3.0, "new": {"O": 0.5}}, "kept_back_bonds": {"to": "O", "length_Å": [2.232, 2.106], "ICOHP_eV": [-3.57, -4.52], "ICOBI": [0.422, 0.559]}}], "broken_back_bonds_in_the_cell": 6}, "levels_eV": {"about": "The edges are the highest filled and lowest empty levels on the mesh, from the vacuum over the top face. The whole slab's are often states of its untreated back, so the upper half's take only levels with a third or more of their weight above about the starting slab's middle, and can jump by 1 eV or more as a level crosses that share. They are a thin slab's, which may be surface states, and aren't the bulk's ionisation energy or electron affinity.", "edges": {"r²SCAN+rVV10": {"before": {"whole_slab": [-7.71, -3.46], "upper_half": [-8.09, -3.24]}, "after": {"whole_slab": [-7.11, -5.04], "upper_half": [-7.11, -5.04]}}, "HSE06": {"before": {"whole_slab": [-8.45, -3.1], "upper_half": [-8.83, -2.92]}, "after": {"whole_slab": [-7.49, -4.81], "upper_half": [-7.49, -4.81]}}}, "rise_of_the_vacuum_level_over_the_held_atoms'_potential": {"r²SCAN+rVV10": 0.39, "RPBE": 0.42, "rev-vdW-DF2": 0.3, "HSE06": 0.35}}, "other_structures": {"others_that_r²SCAN+rVV10_relaxed_to_within_0.01_to_0.2_eV_a_cell": 1}, "structure": {"about": "Relaxed in r²SCAN+rVV10, in Cartesian Å, and without its 56 deepest atoms.", "cell": [[10.179, 0.0, 0.0], [0.0, 10.368, 0.0], [0.0, 0.0, 29.0]], "added": ["S 9.71 9.00 12.57", "S 4.62 3.82 12.57", "S 3.05 7.47 12.55", "S 8.14 2.28 12.55", "S 1.61 4.02 12.55", "S 6.70 9.20 12.55", "S 2.84 0.07 12.46", "S 7.93 5.26 12.46", "S 0.26 6.49 10.69", "S 5.35 1.31 10.69", "S 5.48 6.66 10.68", "S 0.39 1.47 10.68"], "others": ["Hf 7.97 7.39 11.20", "Hf 2.88 2.21 11.20", "Hf 8.42 0.24 11.19", "Hf 3.33 5.42 11.19", "Hf 4.66 9.16 11.14", "Hf 9.75 3.98 11.14", "Hf 1.47 8.67 11.07", "Hf 6.56 3.49 11.07", "O 3.14 3.78 9.82", "O 8.23 8.97 9.82", "O 3.13 8.98 9.75", "O 8.22 3.79 9.75", "O 8.04 1.09 9.31", "O 2.96 6.28 9.31", "O 8.01 6.50 9.26", "O 2.92 1.32 9.26", "O 5.61 9.03 9.15", "O 0.52 3.84 9.15", "O 5.82 3.79 9.12", "O 0.73 8.97 9.12", "Hf 9.39 2.35 8.40", "Hf 4.30 7.53 8.40", "Hf 9.49 7.62 8.40", "Hf 4.40 2.43 8.40", "Hf 1.97 4.85 8.18", "Hf 7.06 10.03 8.18", "Hf 2.10 10.18 8.13", "Hf 7.19 4.99 8.13"]}, "second_code": {"method": "r²SCAN+rVV10 single points on the same structures, in our DFT code and in VASP (600 eV), in eV. Both use one k-point, so they compare the codes and aren't converged values.", "O(surface) + H₂S(g) → S(surface) + H₂O(g)": {"our DFT code": 0.4, "VASP": 0.42}}, "run_times": ["r²SCAN+rVV10 relaxation of the starting surface in our DFT code, with other functionals' single points, 2 runs (96 atoms): 621 to 896 s each on 16 vCPUs (AMD EPYC).", "r²SCAN+rVV10 relaxations of a gas in our DFT code, with other functionals' single points, 4 runs (2 to 3 atoms): 143 to 800 s each on 8 vCPUs (AMD EPYC).", "relaxations with the treatment undone, on the learned potential PET-MAD-S (1.6): 447 s on 16 vCPUs (AMD EPYC).", "HSE06 single points in our DFT code, from r²SCAN+rVV10's states, 2 runs (96 atoms): 1,985 to 2,019 s each on 32 vCPUs (AMD EPYC 9755, Intel Xeon).", "basin hopping on the learned potentials PET-MAD-XS and PET-MAD-S (1.6), 3 runs (96 atoms): 2,457 to 3,099 s each on 16 vCPUs (AMD EPYC).", "relaxations with a learned potential, and not DFT, 3 runs (96 atoms): 1 to 21 s each on one shared H100.", "r²SCAN+rVV10 relaxations of a coverage's candidates in our DFT code, with other functionals' single points (96 atoms): 1,684 s on 16 vCPUs (AMD EPYC).", "single point with r²SCAN+rVV10 in our DFT code, 2 runs (96 atoms): 117 to 215 s each on 16 vCPUs (Intel Xeon)."]}